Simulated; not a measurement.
{"formula": "AgNO3", "space_group": "R3c", "property": "point defect", "of": {"defect": "Ag vacancy"}, "method": {"name": "HSE06 supercell at one k-point, with the atoms held where r²SCAN left them after a search in PBEsol, and corrected for its size", "program": "VASP 6.6.1, with our DFT code for the band gap and the permittivities, and pydefect 0.10.1 for the correction", "known_error": "This sort of defect wasn't checked systematically, but donors' levels deeper than 0.1 eV were 0.3 eV from measured ones on average, and anion vacancies' 0.5 eV; it binds localised holes less deeply than our study in r²SCAN, by up to 2 eV in the widest gaps."}, "notes": ["Charges from +1 to −1 were calculated, in a supercell of 60 atoms whose images lie 9.6 Å apart. There, at one mean-value k-point, away from Γ, VASP relaxed eight defect structures with PBEsol, and then, with r²SCAN, the best at each charge that the defect held. A relaxation stops, often at its first step in the second functional, once it is predicted to gain under 4 meV more in the first or 8 meV in the second, and that gain is counted. One that runs out of steps may have up to 50 meV left. The size correction (after Kumagai and Oba) uses a static permittivity of 7.4 to 7.5 by axis.", "The remaining notes are on the crystal's structure and ground state.", "r²SCAN puts Cu's and Ag's filled d levels too high, so such a compound's gap is typically 0.8 to 1.5 eV too narrow, and can close."], "caution": "Some of these results are doubtful; see the notes after them.", "structure": {"cell": {"a": 5.155, "c": 16.388}, "sites": [["Ag", "6a", 0, 0, 0], ["N", "6a", 0, 0, 0.2246], ["O", "18b", 0.1263, 0.3981, 0.3907]], "relaxed_in": "r²SCAN", "starting_structure": "a calculated one from the Materials Project"}, "values": {"host_band_gap_eV": 3.58, "stable_charges": [0, -1], "further_charges_may_be_stable": true, "transition_levels": [{"charges": "0/-1", "above_valence_band_eV": 0.81, "below_conduction_band_eV": 2.77}]}, "ground_state": {"method": "r²SCAN", "program": "our DFT code", "energy_above_hull_meV_per_atom": 0, "magnetic_order": "none"}, "notes_on_the_results": {"notes": ["VASP then ran HSE06 on two of the defect's structures and on the perfect cell, with the atoms held. Those are the states that were stable in r²SCAN or might become so, and the hybrid hasn't tested any other charge. The valence-band top is the perfect cell's highest level, moved by r²SCAN's step from its k-point to the true top, and the gap of 3.6 eV is HSE06's by our DFT code.", "As the Fermi level rises through the gap, the defect's charge goes from 0 to −1. (0/−1) lies 0.81 eV above the valence-band top and 2.77 eV below the conduction-band bottom. No positive state was found to be stable in the gap (but no starting structure put a second hole into the first one's distortion).", "Counting from the valence-band top, the study from r²SCAN's energies, in the same gap, has (0/−1) at 1.35 eV. That study's energy at a charge of 0 isn't plain r²SCAN's, whose self-interaction tends to spread a carrier. The trapped hole's energy is taken from its orbital, as calculated in the same structure without that carrier.", "At a charge of −1, its 6 nearest O (at first 2.41 to 2.55 Å away) move about 0.05 Å outwards. At a charge of 0, with one unpaired electron and 45% of the atoms' spin on one Ag, its 6 nearest O (at first 2.41 to 2.55 Å away) move by up to 0.1 Å outwards and 0.1 Å inwards.", "With self-interaction taken out, the study in r²SCAN traps a hole 1.35 eV from the valence-band top, at a charge of 0. Methods can differ by half an eV or more on such a carrier, even on one structure.", "HSE06 often makes so wide a gap too narrow, by a few tenths of an eV or, in the widest, by over 2 eV, so levels may lie further from one edge or both than is given, and one just inside the true gap may be missed.", "Another form of this crystal is 4 meV per atom lower, so this one may be unstable to a distortion that this supercell can't hold."]}, "run_times": {"this_property": ["Our DFT code, r²SCAN single point (10 atoms, 108 k-points): 4 s on 4 vCPUs (AMD EPYC).", "Our DFT code, HSE06 single point with band energies (10 atoms, 108 k-points, bands at 1 k-point): 16 s on 16 vCPUs (AMD EPYC).", "Our DFT code, r²SCAN single point with band energies (10 atoms, 196 k-points, bands at 4 k-points): 11 s on 4 vCPUs (Intel Xeon).", "Our DFT code, r²SCAN DFPT Γ-point phonons, permittivity and Born charges with their ground state (10 atoms, 128 k-points, further k-points of its own for the field's response): 27 s on 4 vCPUs (AMD EPYC 9R45).", "pydefect, finite-size charge corrections, 15 runs: 2 to 3 s each on 4 vCPUs (Intel Xeon), summing to 35 s.", "Its runs, timed or not, include those on the perfect crystal, and the semilocal search for the defect's structures."]}}